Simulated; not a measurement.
{"formula": "TiTaO4", "space_group": "I4_1md", "property": "phonon spectrum", "method": {"name": "harmonic phonons by finite displacements in r²SCAN+U", "program": "The DFT code for the forces and phonopy 4.13 for the interpolation, with our own scripts for the force constants and sums", "known_error": "In our tests of r²SCAN on magnetic insulators, mostly with a U, the highest optical frequency at Γ, without any longitudinal shift, was typically 1% from the measured one and at worst 35% (17 crystals), and the entropy, which lacks the spins' part, up to 22% too low (4)."}, "notes": ["The force constants are from frozen waves at 6 distinct wavevectors, on a superlattice that is at least 11 Å across.", "Its magnetic state has less symmetry than its space group, as has any distortion that comes with it, which can split modes, and where it makes two kinds of one named point, the softer is listed.", "The LO–TO splitting is from Born charges and ε∞ found by perturbation theory with PBEsol+U, on the crystal as relaxed in PBEsol+U, with a U of 4 eV on Ti, so the longitudinal modes and the highest frequency are less sure than the rest.", "The sums over the modes are given whether or not the crystal survives to each temperature, and leave out anharmonicity, thermal expansion and the spins' part.", "An instability between the calculated wavevectors could be missed, as could a weak one to a uniform strain.", "The Debye temperature is that of a Debye spectrum with the same mean frequency, and can lie far from the usual one, which rests on the sound waves.", "The dispersion's lines are in the reciprocal axes of the conventional cell, and run from Γ up to the wave that doubles the primitive cell. A point with * is interpolated, which is least sure for the lowest branches, and can make a real mode imaginary. At ζ = 0 the longitudinal modes have their shift for that direction. The moments make some equivalent directions unlike. Each line is only one of those, and its indices don't say which.", "Wavevectors q are in the reciprocal axes of the conventional cell.", "The values leave out spin–orbit coupling.", "The remaining notes are on the crystal's structure and ground state.", "r²SCAN+U can choose the wrong magnetic order, or give one to a crystal that really has none.", "A U can give moments to a compound with one d electron that really has none, as it does the metal SrVO₃, and VO₂, whose ions really pair."], "values": {"has_imaginary_modes": false, "highest_frequency_cm-1": 849, "optical_frequencies_at_gamma_cm-1": [110, 111, 126, 139, 174, 175, 210, 212, 256, 259, 262, 273, 302, 311, 325, 325, 326, 417, 435, 436, 436, 436, 473, 474, 495, 495, 499, 588, 588, 608, 664, 742, 848], "frequencies_at_zone_boundary_cm-1": {"q = (1/2, 0, 1/2)": [52, 77, 125, 135, 156, 171, 188, 197, 219, 232, 247, 251, 255, 283, 288, 289, 310, 330, 347, 372, 396, 419, 421, 450, 458, 466, 480, 498, 503, 556, 592, 606, 683, 715, 778, 809], "q = (0, 0, 1)": [56, 56, 99, 100, 137, 137, 201, 202, 252, 252, 260, 260, 282, 285, 316, 317, 325, 326, 347, 348, 377, 380, 425, 425, 451, 451, 500, 500, 528, 529, 595, 595, 678, 678, 820, 820], "q = (1/2, 1/2, 0)": [69, 70, 123, 123, 135, 136, 179, 179, 231, 232, 245, 245, 265, 265, 296, 296, 347, 348, 378, 378, 387, 387, 431, 432, 451, 451, 516, 516, 551, 552, 570, 570, 702, 703, 824, 826]}, "dispersion_cm-1": {"(ζ, 0, 0)": {"ζ = 0": [0, 0, 0, 111, 124, 126, 139, 174, 203, 210, 240, 256, 259, 273, 302, 310, 311, 325, 326, 363, 417, 435, 436, 436, 444, 473, 474, 495, 499, 569, 588, 608, 664, 742, 786, 848], "ζ = 1/2*": [58, 59, 96, 124, 125, 139, 188, 197, 201, 226, 243, 257, 264, 283, 294, 314, 327, 339, 349, 364, 392, 413, 418, 434, 452, 463, 483, 493, 526, 553, 593, 597, 677, 715, 806, 843], "ζ = 1": [56, 56, 99, 100, 137, 137, 201, 202, 252, 252, 260, 260, 282, 285, 316, 317, 325, 326, 347, 348, 377, 380, 425, 425, 451, 451, 500, 500, 528, 529, 595, 595, 678, 678, 820, 820]}, "(ζ, ζ, 0)": {"ζ = 0": [0, 0, 0, 111, 124, 126, 139, 174, 203, 211, 239, 256, 260, 273, 302, 310, 311, 325, 326, 363, 417, 435, 436, 436, 444, 473, 474, 495, 499, 569, 588, 608, 664, 742, 786, 848], "ζ = 1/4*": [58, 90, 105, 110, 127, 128, 164, 170, 186, 217, 240, 254, 276, 280, 290, 298, 329, 341, 343, 366, 405, 415, 426, 444, 452, 455, 486, 509, 521, 568, 569, 605, 679, 727, 795, 847], "ζ = 1/2": [69, 70, 123, 123, 135, 136, 179, 179, 231, 232, 245, 245, 265, 265, 296, 296, 347, 348, 378, 378, 387, 387, 431, 432, 451, 451, 516, 516, 551, 552, 570, 570, 702, 703, 824, 826]}, "(0, 0, ζ)": {"ζ = 0": [0, 0, 0, 110, 111, 126, 139, 174, 175, 210, 212, 256, 259, 262, 273, 311, 322, 325, 325, 417, 431, 435, 436, 436, 473, 474, 495, 495, 499, 588, 588, 608, 637, 664, 762, 848], "ζ = 1/2*": [39, 40, 127, 127, 151, 174, 181, 205, 206, 234, 236, 268, 277, 277, 281, 284, 291, 337, 338, 389, 413, 413, 419, 447, 453, 453, 481, 481, 498, 583, 603, 603, 639, 687, 779, 820], "ζ = 1": [56, 56, 99, 100, 137, 137, 201, 202, 252, 252, 260, 260, 282, 285, 316, 317, 325, 326, 347, 348, 377, 380, 425, 425, 451, 451, 500, 500, 528, 529, 595, 595, 678, 678, 820, 820]}}, "density_of_states": {"bin_width_cm-1": 50, "percent_of_modes": [0, 5, 8, 7, 10, 12, 9, 5, 10, 9, 5, 7, 1, 3, 3, 2, 4]}, "mean_frequency_cm-1": 371, "mean_frequency_by_element_cm-1": {"Ti": 275, "Ta": 164, "O": 446}, "debye_temperature_of_the_mean_frequency_K": 711, "widest_gap_cm-1": 29, "branch_groups": [{"branches": 32, "range_cm-1": [0, 608], "kinetic_energy_percent": {"O": 63, "Ta": 19, "Ti": 18}}, {"branches": 2, "range_cm-1": [637, 742], "kinetic_energy_percent": {"O": 96}}, {"branches": 2, "range_cm-1": [762, 849], "kinetic_energy_percent": {"O": 96}}], "zero_point_energy_meV_per_atom": 68.9, "vibrational_free_energy_meV_per_atom": {"50 K": 69, "100 K": 67, "200 K": 59, "298 K": 44, "600 K": -38, "1000 K": -203}, "vibrational_entropy_J_per_K_mol_atoms": {"50 K": 1.1, "100 K": 4.1, "200 K": 11.5, "298 K": 18.3, "600 K": 33.1, "1000 K": 45.2}, "isochoric_heat_capacity_J_per_K_mol_atoms": {"50 K": 2.4, "100 K": 7.0, "200 K": 14.7, "298 K": 18.8, "600 K": 23.0, "1000 K": 24.2}, "isochoric_specific_heat_at_298_K_J_per_g_K": 0.385, "mean_on_site_force_constant_N_per_m": {"Ti": 248, "Ta": 435, "O": 218}, "rms_displacement_along_one_axis_at_298_K_Å": {"Ti": 0.065, "Ta": 0.063, "O": 0.074}, "rms_displacement_along_one_axis_at_0_K_Å": {"Ti": 0.039, "Ta": 0.028, "O": 0.054}, "rms_displacement_by_axis_at_298_K_Å": {"Ti": {"c": 0.061, "perpendicular to c": 0.067}, "Ta": {"c": 0.06, "perpendicular to c": 0.064}, "O": {"c": 0.069, "perpendicular to c": 0.076}}}, "structure": {"cell": {"a": 6.654, "c": 6.193}, "sites": [["Ti", "4a", 0, 0, 0], ["Ta", "4a", 0, 0, 0.4888], ["O", "8b", 0, 0.198, 0.7374], ["O", "8b", 0, 0.2017, 0.2633]], "relaxed_in": "r²SCAN+U (U = 1.4 eV on Ti)", "starting_structure": "a calculated one from the Materials Project"}, "ground_state": {"method": "r²SCAN+U", "program": "dft", "energy_above_hull_meV_per_atom": 0, "magnetic_order": "antiferromagnetic"}, "notes_on_the_results": {"notes": ["The optical frequencies at Γ are without the shift of the longitudinal modes, which takes none above the highest.", "The zone's boundary is listed only where a wave doubles the cell. The softest mode there has 91% of its kinetic energy on Ta, and moves the atoms mostly perpendicular to c. Ta moves furthest.", "The forces are those of its calculated antiferromagnetic order at 0 K."]}, "run_times": {"this_property": ["r²SCAN+U single point, 183 runs (spin-polarised): from 20 s (24 atoms, 108 k-points) to 1.8 min (48 atoms, 54 k-points) on 16 vCPUs, summing to 2.5 h.", "PBEsol+U single point, 4 runs (24 atoms, spin-polarised): from 10 s (18 k-points, light settings) to 15 s (32 k-points) on 4 vCPUs (AMD EPYC), summing to 47 s.", "PBEsol+U single point (24 atoms, 128 k-points, spin-polarised): 20 s on 16 vCPUs (AMD EPYC).", "PBEsol+U search for the lowest filling of the orbitals, 2 runs (24 atoms, 16 k-points, spin-polarised, light settings): 6 to 54 s each on 4 vCPUs (AMD EPYC).", "PBEsol+U relaxation (24 atoms, 32 k-points, spin-polarised, 5 steps): 19 s on 16 vCPUs (AMD EPYC).", "PBEsol+U single point with band energies, 2 runs (24 atoms, 128 k-points, spin-polarised): 33 s (bands at 46 k-points) and 42 s (bands at 88 k-points) on 16 vCPUs (AMD EPYC).", "PBEsol+U DFPT permittivity and Born charges with their ground state (24 atoms, 63 k-points, 256-point k-mesh for the field's response in a reduced basis, spin-polarised): 6.7 min on 32 vCPUs (AMD EPYC).", "phonopy, phonon spectrum and thermal properties from given force constants (12 atoms): 5 s on 4 vCPUs (AMD EPYC).", "phonopy, phonon density of states from given force constants (12 atoms): 4 s on 4 vCPUs (AMD EPYC).", "phonopy, phonon dispersion from given force constants (12 atoms): 2 s on 4 vCPUs (AMD EPYC).", "Together these used 45 vCPU-hours."]}}